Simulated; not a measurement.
{"formula": "Y2Ag3GeTe6", "space_group": "C2/m", "property": "Bader charges", "method": {"name": "r²SCAN+rVV10, with Bader's analysis of the density", "program": "our DFT code", "known_error": "In our tests on over 100 crystals, our DFT code's and VASP's mean charges of an element differed by 0.01 e in the median, and by about 0.3 e at most, in perchlorates, where our DFT code's match a calculation with all the electrons."}, "notes": ["Sites are numbered by element in the order of the structure's list, and are given only where an element's atoms differ by 0.05 e or more.", "A Bader charge is not an oxidation state: in a salt it's usually smaller, and in an alloy it also counts how the atoms share the space.", "Our own script averages the atoms' charges, and gives any maximum of the density on a bond between two like atoms of a non-metal or metalloid to those atoms.", "Electrons between the atoms, as in an electride, count as an atom's unless the density has a maximum there.", "The values leave out spin–orbit coupling."], "values": {"mean_charges_e": {"Ag": 0.24, "Y": 1.83, "Ge": 0.48, "Te": -0.81}, "charges_of_unlike_sites_e": {"Te1": -0.83, "Te2": -1.02, "Te3": -0.57}, "mean_basin_volumes_Å3": {"Ag": 21.0, "Y": 16.3, "Ge": 20.1, "Te": 36.2}}, "structure": {"cell": {"a": 19.277, "b": 4.236, "c": 8.311, "beta": 101.34}, "sites": [["Ag", "2a", 0, 0, 0], ["Ag", "4i", 0.3051, 0, 0.6747], ["Y", "4i", 0.3286, 0, 0.1825], ["Ge", "2c", 0, 0, 0.5], ["Te", "4i", 0.1557, 0, 0.5495], ["Te", "4i", 0.165, 0, 0.081], ["Te", "4i", 0.4938, 0, 0.2442]], "relaxed_in": "r²SCAN+rVV10", "starting_structure": "a calculated one from the Alexandria database"}, "ground_state": {"method": "r²SCAN+rVV10", "program": "our DFT code", "energy_above_hull_meV_per_atom": 84, "magnetic_order": "none"}, "notes_on_the_results": {"notes": ["The remaining notes are on the crystal's structure and ground state.", "The ground state's Fermi level lies about 0.8 eV below a gap of about 0.5 eV, with 1 hole between them for every 12 atoms."]}, "run_times": {"this_property": ["Our DFT code, r²SCAN+rVV10 single point with Bader charges (12 atoms, 288 k-points): 14 s on 16 vCPUs (AMD EPYC)."]}}